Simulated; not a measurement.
{"formula": "ZnSc2S4", "space_group": "Fd-3m", "property": "relaxed structure and formation energy", "method": {"name": "r²SCAN", "program": "dft", "known_error": "On compounds other than oxides and halides in our tests, it missed measured formation enthalpies by 0.06 eV per atom and volumes by 1.6% on average. Its competing phases and elements may have used any of our builds. Put on one zero, their energies agreed within 0.13 meV per atom in nine of ten, but about one magnetic run in fifty ended in another state."}, "notes": ["A learned potential took the relaxation's first steps, and DFT finished it. No distortion of lower symmetry was looked for, except any that an order of spins or orbitals brings, so the crystal may be unstable against one.", "The hull is built from a list of measured and predicted phases of these elements, in the same method. Most of those were relaxed by a learned potential and then loosely by DFT, which in a few left the potential's cell as it was.", "In our tests the cohesive energies of 22 transition metals missed by 0.4 eV per atom on average, and a compound carries its elements' errors in proportion.", "The formation energy is relative to hcp Zn, hcp Sc (ferromagnetic in r²SCAN, unlike the real metal; the moments lower that metal by about 40 meV per Sc atom) and orthorhombic S₈."], "caution": "Some of these results are doubtful; see the notes after them.", "values": {"formation_energy_eV_per_atom": -1.847, "energy_above_hull_meV_per_atom": 3, "cohesive_energy_eV_per_atom": 4.9, "band_gap_eV": 0.93, "gap_is_direct": true, "least_direct_gap_eV": 0.93, "density_g_per_cm3": 3.26, "volume_Å3_per_atom": 20.62, "magnetic_order": "none", "dimensions_of_bonding": 3, "is_polar": false, "nearest_neighbours_Å": {"Zn–S": 2.35, "Sc–S": 2.58}, "neighbours": {"Zn": "4 S at 2.35 Å [ZnS₄ tetrahedron]", "Sc": "6 S at 2.58 Å [ScS₆ octahedron]", "S": "1 Zn at 2.35 Å and 3 Sc at 2.58 Å"}, "shortest_distances_of_other_pairs_Å": {"Sc–Sc": 3.71}, "lowest_mixture_of_other_formulas": [{"formula": "Sc2S3", "space_group": "Fddd", "share_of_atoms": 0.714, "formation_energy_eV_per_atom": -2.197, "structure_is_from": "the Materials Project"}, {"formula": "ZnS", "space_group": "F-43m", "share_of_atoms": 0.286, "formation_energy_eV_per_atom": -0.982, "structure_is_from": "the Materials Project"}], "energy_above_that_mixture_meV_per_atom": 3}, "measured": ["The measured band gap is 2.07 eV, at room temperature, by diffuse reflectance and photoluminescence, on a polycrystal, taken here to be of the form with space group Fd-3m (Hanzawa et al., 2026).", "The measured optical gap is 2.1 eV, at 300 K, by optical measurement, taken here to be of the form with space group Fd-3m (Yim et al.).", "A measured gap includes the effects of vibrations and of spin–orbit coupling, which usually narrow it, and an optical one is lower again by the exciton's binding. Where the gap is indirect, a value that isn't said to be direct or indirect may be the lowest direct gap.", "Measured: band gap 2.1 eV (spinel).", "Measured: optical gap 2.1 eV (spinel, optical absorption)."], "structure": {"origin_choice": 2, "cell": {"a": 10.491}, "sites": [["Zn", "8a", 0.125, 0.125, 0.125], ["Sc", "16d", 0.5, 0.5, 0.5], ["S", "32e", 0.2545, 0.2545, 0.2545]], "relaxed_in": "r²SCAN", "before_relaxation": {"source": "a calculated one from the Materials Project", "space_group": "Fd-3m", "origin_choice": 2, "cell": {"a": 10.5}, "sites": [["Zn", "8a", 0.125, 0.125, 0.125], ["Sc", "16d", 0.5, 0.5, 0.5], ["S", "32e", 0.2544, 0.2544, 0.2544]]}}, "notes_on_the_results": {"notes": ["Through its 4 S, Zn shares corners with 12 Sc. Through its 6 S, Sc shares edges with 6 Sc, and corners with 6 Zn.", "Learned potentials relaxed some other structures of this formula and put them higher, and DFT didn't calculate them, so one may still be lower. The nearest is in space group Pnma, and is estimated to lie about 25 meV per atom higher.", "The relaxed crystal is itself among the listed phases, one from the Materials Project, and the Materials Project or the COD lists a sample in its space group.", "No moments survive from a start with parallel spins.", "The band gap is direct, at Γ.", "At its size, the gap in r²SCAN is typically 20 to 40% too narrow, by our tests, and can be under half the real one."]}, "run_times": {"relaxation_and_ground_state": ["r²SCAN single point, 3 runs (14 atoms): from 7 s (128 k-points) to 8 s (3×3×3 k-mesh, spin-polarised) on 4 vCPUs (AMD EPYC), summing to 22 s.", "r²SCAN relaxation (14 atoms, 4×4×4 k-mesh, 3 steps): 9 s on 4 vCPUs (AMD EPYC).", "r²SCAN single point with band energies, 2 runs (14 atoms, 5×5×5 k-mesh): 6 s (bands at 2 k-points) and 10 s (bands at 32 k-points) on 4 vCPUs (AMD EPYC).", "Together these used 3.1 vCPU-minutes."]}}